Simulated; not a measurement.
{"formula": "ZrTi2NiPd3As4", "space_group": "Pm", "property": "electric field gradients and quadrupole couplings", "method": {"name": "r²SCAN", "program": "our DFT code", "known_error": "In our tests on 74 crystals, 83 quadrupole couplings of various elements lay typically 10% from the measured ones, and within 25% four times in five, though small ones can be far off."}, "notes": ["The gradients are for atoms at rest. Vzz is the tensor's principal value of largest size. A coupling is the size of eQVzz/h, for the isotope's tabulated quadrupole moment Q (Stone, IAEA, INDC(NDS)-0833, 2021). A site's number counts its element's sites in the structure's order.", "The gradient at Ni is less sure than the known error says. In our repeats of gradients over 0.3 × 10²¹ V/m² that passed our other checks, our DFT code's and VASP's sizes differed by over a quarter at 17 of 48 sites of Ni and 12 of 44 of Ir, against 4% of all others."], "caution": "Some of these results are doubtful; see the notes after them.", "values": {"sites": {"Zr": {"Vzz_1e21_V_per_m2": -3.66, "asymmetry": 0.02, "isotope": "91Zr", "quadrupole_coupling_size_MHz": 15.6, "highest_NQR_line_MHz": 4.67}, "Ti1": {"Vzz_1e21_V_per_m2": -1.06, "asymmetry": 0.42, "isotope": "49Ti", "quadrupole_coupling_size_MHz": 6.31, "highest_NQR_line_MHz": 1.33}, "Ti2": {"Vzz_1e21_V_per_m2": 2.37, "asymmetry": 0.48, "isotope": "49Ti", "quadrupole_coupling_size_MHz": 14.2, "highest_NQR_line_MHz": 2.96}, "Ni": {"Vzz_1e21_V_per_m2": 3.76, "asymmetry": 0.18, "isotope": "61Ni", "quadrupole_coupling_size_MHz": 14.7, "highest_NQR_line_MHz": 7.39}, "Pd1": {"Vzz_1e21_V_per_m2": null}, "Pd2": {"Vzz_1e21_V_per_m2": null}, "Pd3": {"Vzz_1e21_V_per_m2": null}, "As1": {"Vzz_1e21_V_per_m2": 3.84, "asymmetry": 0.54, "Vzz_axis": "towards a neighbouring Pd", "isotope": "75As", "quadrupole_coupling_size_MHz": 28.9, "highest_NQR_line_MHz": 15.1}, "As2": {"Vzz_1e21_V_per_m2": -14.0, "asymmetry": 0.41, "Vzz_axis": "towards a neighbouring Zr", "isotope": "75As", "quadrupole_coupling_size_MHz": 105, "highest_NQR_line_MHz": 54.1}, "As3": {"Vzz_1e21_V_per_m2": 10.3, "asymmetry": 0.22, "Vzz_axis": "towards a neighbouring Pd", "isotope": "75As", "quadrupole_coupling_size_MHz": 77.8, "highest_NQR_line_MHz": 39.2}, "As4": {"Vzz_1e21_V_per_m2": 6.58, "asymmetry": 0.08, "Vzz_axis": "at 24° to its shortest bond (to Ni)", "isotope": "75As", "quadrupole_coupling_size_MHz": 49.4, "highest_NQR_line_MHz": 24.7}}}, "structure": {"cell": {"a": 6.495, "b": 3.809, "c": 7.482, "beta": 89.9}, "sites": [["Zr", "1a", 0, 0, 0], ["Ti", "1a", 0.4955, 0, 0.1336], ["Ti", "1b", 0.5714, 0.5, 0.5068], ["Ni", "1b", 0.6703, 0.5, 0.8768], ["Pd", "1a", 0.4124, 0, 0.7593], ["Pd", "1a", 0.8841, 0, 0.3837], ["Pd", "1b", 0.1835, 0.5, 0.2658], ["As", "1a", 0.3011, 0, 0.4457], ["As", "1a", 0.7964, 0, 0.7009], ["As", "1b", 0.2924, 0.5, 0.9436], ["As", "1b", 0.7661, 0.5, 0.185]], "relaxed_in": "r²SCAN", "starting_structure": "a calculated one from the Open Quantum Materials Database"}, "ground_state": {"method": "r²SCAN", "program": "our DFT code", "energy_above_hull_meV_per_atom": 32, "magnetic_order": "none"}, "notes_on_the_results": {"notes": ["In 10²¹ V/m², Vzz comes out as −2.76 (asymmetry 0.15) at Pd1, −4.09 (asymmetry 0.43) at Pd2 and −1.88 (asymmetry 0.70) at Pd3. That isn't given as a value, since it's what is left of large parts that cancel, on which our codes have disagreed.", "By Löwdin's projections, As2's p orbital along the axis of Vzz holds 1.35 electrons, and the two across it 1.23 each on average; As3's p orbital along the axis of Vzz holds 1.23 electrons, and the two across it 1.32 each on average; As4's p orbital along the axis of Vzz holds 1.28 electrons, and the two across it 1.32 each on average. These counts move charge from anions to cations, so they compare only between sites with like neighbours, and to about 0.03 electron. In our tests an imbalance of under 0.2 electron followed the gradient poorly.", "At Zr, Ti1, Ti2 and Ni, a coarser mesh of k-points may change the gradient by up to a quarter, or by 0.04 × 10²¹ V/m² where it is small."]}, "run_times": {"this_property": ["Our DFT code, r²SCAN single point with electric field gradients, 2 runs (11 atoms): 43 s (480 k-points) and 71 s (1,008 k-points) on 16 vCPUs (Intel Xeon).", "Our DFT code, r²SCAN single point (11 atoms, 480 k-points): 45 s on 16 vCPUs (Intel Xeon).", "Together these used 42 vCPU-minutes."]}}